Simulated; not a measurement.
{"formula": "HfW2Fe9", "space_group": "R-3m", "property": "magnetic ground state among collinear orders", "method": {"name": "r²SCAN", "program": "dft", "known_error": "On metals of V to Ni other than oxides and halides in our tests, it told rightly whether a magnet has a net moment or is an antiferromagnet in 82 of 96, made strong magnets' net moments 14% too large on average, and gave moments to 13 of 22 that have no magnetic order. Its competing phases and elements may have used any of our builds. Put on one zero, their energies agreed within 0.13 meV per atom in nine of ten, but about one magnetic run in fifty ended in another state."}, "notes": ["The moments are spins alone, and a site's is that within a sphere whose radius is about 0.4 of its atom's shortest bond.", "A label such as Fe1 counts that element's sites, in the structure's order.", "The values with spin–orbit coupling rest on a further run, with no atom moved and the spins started along c. All the others leave it out.", "The polarisation is averaged over about 0.1 eV.", "Moments that are too large can reverse the polarisation's sign, as they do in iron.", "r²SCAN puts the magnetic metals Cr, Fe and Co too low in energy beside many of their compounds, so one that has been made can seem unstable, most of all where that element is among its competing phases.", "In our tests r²SCAN made most magnetic metals' net moments too large, a few by over half. A weak moment can be several times too large, and even a large one may not be real."], "caution": "Some of these results are doubtful; see the notes after them.", "values": {"magnetic_order": "ferromagnetic", "kind_of_order_is_decided_in_this_method": true, "net_moment_μB_per_formula_unit": 20.61, "magnetisation_T": 1.53, "site_moments_μB": {"Hf": -0.38, "W": -0.13, "Fe1": 2.39, "Fe2": 2.58, "Fe3": 2.54}, "spin_polarisation_at_fermi_level_percent": 15, "with_spin_orbit": {"sizes_of_spin_moments_μB": {"Hf": 0.38, "Fe": {"from": 2.39, "to": 2.58}}, "net_spin_moment_μB_per_formula_unit": 20.58}, "without_it_on_the_same_k_points": {"sizes_of_spin_moments_μB": {"Hf": 0.38, "Fe": {"from": 2.4, "to": 2.58}}, "net_spin_moment_μB_per_formula_unit": 20.65}, "list_of_orders": [{"order": "parallel spins", "energy_meV_per_magnetic_atom": 0}, {"order": "spins opposed in half of the Fe1–Fe3 pairs at 2.38 Å, none of the Fe2–Fe3 pairs at 2.43 Å, none at 2.45 Å and half of the Fe1–Fe2 pairs at 3.93 Å", "energy_meV_per_magnetic_atom": 13.7}, {"order": "spins opposed in half of the Fe1–Fe3 pairs at 2.38 Å, half of the Fe2–Fe3 pairs at 2.43 Å, half at 2.45 Å and none of the Fe1–Fe2 pairs at 3.93 Å", "energy_meV_per_magnetic_atom": 123}, {"order": "spins opposed in all of the Fe1–Fe3 pairs at 2.38 Å, all of the Fe2–Fe3 pairs at 2.43 Å, none at 2.45 Å and all of the Fe1–Fe2 pairs at 3.93 Å", "energy_meV_per_magnetic_atom": 238}]}, "structure": {"cell": {"a": 4.81, "c": 23.569}, "sites": [["Hf", "3a", 0, 0, 0], ["W", "6c", 0, 0, 0.1477], ["Fe", "3b", 0, 0, 0.5], ["Fe", "6c", 0, 0, 0.3332], ["Fe", "18h", 0.1654, 0.8346, 0.2481]], "relaxed_in": "r²SCAN", "starting_structure": "a calculated one from the Alexandria database"}, "ground_state": {"method": "r²SCAN", "program": "dft", "energy_above_hull_meV_per_atom": 139}, "notes_on_the_results": {"notes": ["By their coarse meshes of k-points, the list's energies can be several meV off.", "The opposed moments on Hf are too small to count in the order's name, and over 0.5 μB they would make it ferrimagnetic.", "This is the lowest state found from 21 collinear starts. The list's distances and energies, per Fe, are from rougher runs with fewer k-points, on the structure relaxed from parallel spins. With the two compared states relaxed and with the full k-points, the best other state lies 11.8 meV per Fe higher. The list leaves out further states, from +131 up."]}}